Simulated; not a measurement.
{"formula": "Ba5Nb4O15", "space_group": "P-3m1", "property": "relaxed structure and ground state", "method": {"name": "rev-vdW-DF2", "program": "VASP 6.6.1", "in_general": "The crystal is relaxed with density functional theory in VASP, a plane-wave PAW code, using rev-vdW-DF2, a nonlocal van der Waals functional, with spin. DFT starts from a learned potential's guess (PET-MAD or PET-OMat) where that lies near the starting structure, and from the starting structure too where the guess goes far. A few collinear magnetic orders are tried wherever a moment survives, and the relaxation keeps the starting symmetry unless such an order lowers it. All this is at 0 K, for perfectly ordered crystals, without zero-point energy, spin–orbit coupling or a Hubbard U. VASP gives the energies, forces and stresses, and our own optimiser moves the atoms and the cell, with the stress corrected for the finite cutoff."}, "structure": {"cell": {"a": 5.805, "c": 11.797}, "sites": [["Ba", "1a", 0, 0, 0], ["Ba", "2d", "1/3", "2/3", 0.2092], ["Ba", "2d", "1/3", "2/3", 0.5711], ["Nb", "2c", 0, 0, 0.3175], ["Nb", "2d", "1/3", "2/3", 0.8948], ["O", "3e", 0.5, 0, 0], ["O", "6i", 0.1645, 0.8355, 0.3882], ["O", "6i", 0.1688, 0.8312, 0.8076]], "relaxed_in": "rev-vdW-DF2", "starting_structure": "a measured one from the Crystallography Open Database", "before_relaxation": {"space_group": "P-3m1", "cell": {"a": 5.795, "c": 11.788}, "sites": [["Ba", "1a", 0, 0, 0], ["Ba", "2d", "1/3", "2/3", 0.2086], ["Ba", "2d", "1/3", "2/3", 0.5728], ["Nb", "2c", 0, 0, 0.3187], ["Nb", "2d", "1/3", "2/3", 0.8959], ["O", "3e", 0.5, 0, 0], ["O", "6i", 0.163, 0.837, 0.3858], ["O", "6i", 0.1707, 0.8293, 0.8065]]}}, "values": {"volume_Å3_per_atom": 14.34, "density_g_per_cm3": 6.26, "formation_energy_eV_per_atom": -3.141, "band_gap_eV": 2.74, "least_direct_gap_eV": 2.78, "magnetic_order": "none"}, "measured": ["Measured at 298 K: a = 5.795 Å and c = 11.788 Å (Hojamberdiev et al., Dalton Transactions, 2016; COD 7039788). The relaxed volume is 0.4% larger. In the measured cell, the relaxed fractional coordinates put every atom within 0.04 Å of its measured place."], "notes_on_the_results": {"notes": ["Relaxed Ba₅Nb₄O₁₅: space group P-3m1, 24 atoms in the primitive cell, 14.34 Å³ per atom, 6.26 g/cm³", "Neighbours: Ba1 and Ba2 have 12 O at 2.71 to 2.98 Å [BaO₁₂ cuboctahedron]. Ba3 has 12 O (3 at 2.75, 6 at 2.94 and 3 at 3.24 Å) [BaO₁₂ anticuboctahedron]. Nb1 has 6 O (3 at 1.85 and 3 at 2.25 Å) [NbO₆ octahedron, uneven bonds, angles 82 to 101°]. Nb2 has 6 O (3 at 1.95 and 3 at 2.09 Å) [NbO₆ octahedron, angles 88 to 95°]. O1 has 2 Nb at 2.09 Å (180° apart) and 4 Ba (2 at 2.90 and 2 at 2.98 Å). O2 has 1 Nb at 1.85 Å and 4 Ba (1 at 2.71, 1 at 2.75 and 2 at 2.94 Å). O3 has 2 Nb at 1.95 and 2.25 Å (171° apart) and 4 Ba (1 at 2.83, 2 at 2.91 and 1 at 3.24 Å). The shortest Ba–Nb distance is 3.57 Å and Ba–Ba 3.75 Å.", "Formation energy: −3.141 eV per atom, from bcc Ba (space group Im-3m), bcc Nb (space group Im-3m) and O₂ molecules.", "Magnetism: no moments survive from a start with parallel spins.", "Band gap (rev-vdW-DF2): 2.74 eV, indirect, from A to Γ. At their nearest, the two edges' k-points lie 0.27 Å⁻¹ apart. The least direct gap is 2.78 eV, at A."]}, "run_times": {"this_calculation": ["VASP, rev-vdW-DF2 single point, 2 runs (24 atoms): 88 s (75 k-points) and 2.5 min (36 k-points, spin-polarised, light settings) on 32 vCPUs (AMD EPYC).", "The learned potential PET-OMat, finite-difference Hessian to precondition DFT's relaxation (24 atoms): 12 s on 4 vCPUs (AMD EPYC).", "VASP, rev-vdW-DF2 relaxation (24 atoms, 36 k-points, 3 steps): 12 min on 32 vCPUs (AMD EPYC).", "VASP, rev-vdW-DF2 single point with band energies (24 atoms, 36 k-points, bands at 71 k-points): 6.2 min on 32 vCPUs (Intel Xeon).", "Together these used 12 vCPU-hours."]}}